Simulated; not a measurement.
{"formula": "MnCr2Se6", "space_group": "C2/m", "property": "magnetic ground state among collinear orders", "method": {"name": "r²SCAN+rVV10", "program": "dft", "known_error": "On metals of V to Ni other than oxides and halides in our tests, it told rightly whether a magnet has a net moment or is an antiferromagnet in 82 of 96, made strong magnets' net moments 14% too large on average, and gave moments to 13 of 22 that have no magnetic order. Its competing phases and elements may have used one too. Put on one zero, their energies agreed within 0.13 meV per atom in nine of ten, but about one magnetic run in fifty ended in another state."}, "notes": ["The moments are spins alone, and a site's is that within a sphere whose radius is about 0.4 of its atom's shortest bond.", "A label such as Se1 counts that element's sites, in the structure's order.", "The polarisation is averaged over about 0.1 eV.", "Moments that are too large can reverse the polarisation's sign, as they do in iron.", "In our tests, without rVV10, r²SCAN made most magnetic metals' net moments too large, a few by over half. A weak moment can be several times too large, and even a large one may not be real.", "Without a U, r²SCAN+rVV10 can turn an insulating sulfide or selenide with moments into a metal, as r²SCAN did GaV₄S₈ in our tests, though most such metals had no gap in HSE06 either."], "caution": "Some of these results are doubtful; see the notes after them.", "values": {"magnetic_order": "ferromagnetic", "kind_of_order_is_decided_in_this_method": true, "net_moment_μB_per_formula_unit": 7.58, "magnetisation_T": 0.48, "site_moments_μB": {"Mn": 3.23, "Cr": 2.69, "Se1": -0.22, "Se2": -0.2, "Se3": -0.2}, "spin_polarisation_at_fermi_level_percent": 50, "list_of_orders": [{"order": "parallel spins", "energy_meV_per_magnetic_atom": 0}, {"order": "spins opposed in none of the Cr–Cr pairs at 3.48 Å, none of the Cr–Mn pairs at 3.56 Å and half of the Cr–Cr pairs at 5.68 Å", "energy_meV_per_magnetic_atom": 9.2}, {"order": "spins opposed in none of the Cr–Cr pairs at 3.48 Å, none of the Cr–Mn pairs at 3.56 Å and all of the Cr–Cr pairs at 5.68 Å", "energy_meV_per_magnetic_atom": 29}, {"order": "spins opposed in all of the Cr–Cr pairs at 3.48 Å, none of the Cr–Mn pairs at 3.56 Å and all of the Cr–Cr pairs at 5.68 Å", "energy_meV_per_magnetic_atom": 47}, {"order": "Cr opposed to Mn (spins opposed in none of the Cr–Cr pairs at 3.48 Å, all of the Cr–Mn pairs at 3.56 Å and none of the Cr–Cr pairs at 5.68 Å)", "energy_meV_per_magnetic_atom": 83}]}, "structure": {"cell": {"a": 12.906, "b": 3.535, "c": 8.343, "beta": 104.61}, "sites": [["Mn", "2a", 0, 0, 0], ["Cr", "4i", 0.3315, 0, 0.6628], ["Se", "4i", 0.0285, 0, 0.3052], ["Se", "4i", 0.3072, 0, 0.3591], ["Se", "4i", 0.3628, 0, 0.9713]], "relaxed_in": "r²SCAN+rVV10", "starting_structure": "a calculated one from the Alexandria database"}, "ground_state": {"method": "r²SCAN+rVV10", "program": "dft", "energy_above_hull_meV_per_atom": 17}, "notes_on_the_results": {"notes": ["By their coarse meshes of k-points, the list's energies can be several meV off.", "This is the lowest state found from 13 collinear starts. The list's distances and energies, per Mn or Cr atom, are from rougher runs with fewer k-points, on the structure relaxed from parallel spins. With the two compared states relaxed and with the full k-points, the best other state lies 9.2 meV per Mn or Cr atom higher. The best other state turns over less often than the simplest orders do, as with two layers up and two down. Against parallel spins, one of the simplest lies at +27 meV per Mn or Cr atom with the full k-points, and any that had only a rougher run may lie lower. The list leaves out further states, from +54 up."]}}